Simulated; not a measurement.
{"formula": "YSc3Pt4", "space_group": "P4/mmm", "property": "Bader charges", "method": {"name": "r²SCAN, with Bader's analysis of the density", "program": "our DFT code", "known_error": "In our tests on over 100 crystals, our DFT code's and VASP's mean charges of an element differed by 0.01 e in the median, and by about 0.3 e at most, in perchlorates, where our DFT code's match a calculation with all the electrons."}, "notes": ["A Bader charge is not an oxidation state: in a salt it's usually smaller, and in an alloy it also counts how the atoms share the space.", "Our own script averages the atoms' charges, and gives any maximum of the density on a bond between two like atoms of a non-metal or metalloid to those atoms.", "Electrons between the atoms, as in an electride, count as an atom's unless the density has a maximum there.", "The values leave out spin–orbit coupling."], "values": {"mean_charges_e": {"Y": 1.75, "Sc": 1.68, "Pt": -1.7}, "mean_basin_volumes_Å3": {"Y": 13.6, "Sc": 10.3, "Pt": 26.0}}, "structure": {"cell": {"a": 4.716, "c": 6.686}, "sites": [["Y", "1a", 0, 0, 0], ["Sc", "1b", 0, 0, 0.5], ["Sc", "1c", 0.5, 0.5, 0], ["Sc", "1d", 0.5, 0.5, 0.5], ["Pt", "4i", 0, 0.5, 0.2638]], "relaxed_in": "r²SCAN", "starting_structure": "a calculated one from the Alexandria database"}, "ground_state": {"method": "r²SCAN", "program": "our DFT code", "energy_above_hull_meV_per_atom": 58, "magnetic_order": "none"}, "run_times": {"this_property": ["Our DFT code, r²SCAN single point with Bader charges (8 atoms, 576 k-points): 25 s on 4 vCPUs (AMD EPYC)."]}}